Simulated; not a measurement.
{"formula": "YScFe4B4", "space_group": "P4/mmm", "property": "relaxed structure and formation energy", "method": {"name": "r²SCAN", "program": "dft", "known_error": "On magnetic metals in our tests, it missed measured formation enthalpies by 0.08 eV per atom and volumes by 2% on average. Its competing phases and elements may have used any of our builds. Put on one zero, their energies agreed within 0.13 meV per atom in nine of ten, but about one magnetic run in fifty ended in another state."}, "notes": ["A learned potential took the relaxation's first steps, and DFT finished it. No distortion of lower symmetry was looked for, except any that an order of spins or orbitals brings, so the crystal may be unstable against one.", "The hull is built from a list of measured and predicted phases of these elements, in the same method. Most of those were relaxed by a learned potential and then loosely by DFT, which in a few left the potential's cell as it was.", "In our tests the cohesive energies of 22 transition metals missed by 0.4 eV per atom on average, and a compound carries its elements' errors in proportion.", "The states at the Fermi level are averaged over about 0.1 eV.", "A label such as B1 counts that element's sites, in the structure's order.", "Our list of phases has no other structure of this formula, so none was compared.", "r²SCAN puts the magnetic metals Cr, Fe and Co too low in energy beside many of their compounds, so one that has been made can seem unstable, most of all where that element is among its competing phases. In our tests, the formation energies of CoSb, Co₂P, Zr₂Co, HfCo₂, FeGe, FeSi and Cr₃Si lay about 0.1 to 0.2 eV per atom above measured ones, but those of Pt's alloys with Cr or Fe (CrPt₃, FePt, FePt₃ and Fe₃Pt) lay about as far below.", "r²SCAN can give a metal moments that are too large, or that the real one lacks, and can choose the wrong order."], "structure": {"cell": {"a": 3.422, "c": 9.544}, "sites": [["Y", "1a", 0, 0, 0], ["Sc", "1d", 0.5, 0.5, 0.5], ["Fe", "4i", 0, 0.5, 0.2634], ["B", "2g", 0, 0, 0.4034], ["B", "2h", 0.5, 0.5, 0.1377]], "relaxed_in": "r²SCAN", "before_relaxation": {"source": "a calculated one, made by putting other elements into a structure from the Materials Project or the Crystallography Open Database and relaxing it with the learned potential PET-OMat", "space_group": "P4/mmm", "cell": {"a": 3.454, "c": 9.411}, "sites": [["Y", "1a", 0, 0, 0], ["Sc", "1d", 0.5, 0.5, 0.5], ["Fe", "4i", 0, 0.5, 0.266], ["B", "2g", 0, 0, 0.3994], ["B", "2h", 0.5, 0.5, 0.152]]}}, "values": {"formation_energy_eV_per_atom": -0.405, "energy_above_hull_meV_per_atom": 60, "cohesive_energy_eV_per_atom": 5.56, "band_gap_eV": 0.0, "states_at_fermi_level_per_eV_per_atom": 0.34, "unenhanced_sommerfeld_coefficient_mJ_per_K2_per_mol_of_atoms": 0.79, "density_g_per_cm3": 5.95, "volume_Å3_per_atom": 11.17, "magnetic_order": "antiferromagnetic", "kind_of_order_is_decided_in_this_method": true, "net_moment_μB_per_formula_unit": 0.0, "dimensions_of_bonding": 3, "is_polar": false, "nearest_neighbours_Å": {"B–B": 1.84, "Fe–B": 2.09, "Sc–B": 2.59, "Y–B": 2.75}, "neighbours": {"Y": "8 B at 2.75 Å, 8 Fe at 3.04 Å and 4 Y at 3.42 Å [distorted YB₈ cube]", "Sc": "8 B at 2.59 Å, 8 Fe at 2.83 Å and 4 Sc at 3.42 Å", "Fe": "4 B (2 at 2.09 and 2 at 2.17 Å), 4 Fe at 2.42 Å, 2 Sc at 2.83 Å and 2 Y at 3.04 Å [FeB₄ tetrahedron, angles 104 to 111°]", "B1": "1 B at 1.84 Å, 4 Fe at 2.17 Å and 4 Sc at 2.59 Å", "B2": "4 Fe at 2.09 Å and 4 Y at 2.75 Å"}, "lowest_mixture_of_other_formulas": [{"formula": "ScB2", "space_group": "P6/mmm", "share_of_atoms": 0.3, "formation_energy_eV_per_atom": -0.903, "structure_is_from": "the Materials Project"}, {"formula": "Y2B5", "space_group": "P2_1/c", "share_of_atoms": 0.263, "formation_energy_eV_per_atom": -0.668, "structure_is_by_analogy": true}, {"formula": "Fe", "share_of_atoms": 0.225}, {"formula": "Y2Fe14B", "space_group": "P4_2/mnm", "share_of_atoms": 0.212, "formation_energy_eV_per_atom": -0.089, "structure_is_from": "the Materials Project"}], "energy_above_that_mixture_meV_per_atom": 60}, "notes_on_the_results": {"notes": ["The formation energy is relative to hcp Y (ferromagnetic in r²SCAN, unlike the real metal; the moments lower that metal by about 40 meV per Y atom), hcp Sc (ferromagnetic in r²SCAN, unlike the real metal; the moments lower that metal by about 40 meV per Sc atom), ferromagnetic bcc Fe and α-rhombohedral B."]}, "run_times": {"relaxation_and_ground_state": ["r²SCAN single point, 16 runs (10 atoms): from 8 s (100 k-points, spin-polarised) to 45 s (384 k-points, spin-polarised, light settings) on 4 vCPUs (AMD EPYC), summing to 5.4 min.", "r²SCAN single point, 11 runs (20 atoms, spin-polarised): from 9 s (196 k-points, light settings) to 30 s (392 k-points) on 16 vCPUs (AMD EPYC), summing to 3.2 min.", "r²SCAN relaxation, 4 runs (spin-polarised): from 13 s (10 atoms, 324 k-points, 7 steps) to 32 s (20 atoms, 400 k-points, 5 steps) on 16 vCPUs (AMD EPYC), summing to 82 s.", "r²SCAN relaxation (20 atoms, 192 k-points, spin-polarised, 9 steps): 2.3 min on 16 vCPUs (AMD EPYC).", "r²SCAN single point with band energies (20 atoms, 400 k-points, bands at 126 k-points, spin-polarised): 32 s on 16 vCPUs (AMD EPYC).", "Together these used 2.3 vCPU-hours."]}}